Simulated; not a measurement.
{"defect": "a vacancy of O", "place": "2.1 Å into the amorphous SiO₂ from interface 2, the first interface of SiO₂ with Hf₀.₅Zr₀.₅O₂", "stack": "Hf₀.₅Zr₀.₅O₂/SiO₂ on Si(001)", "series": ["the O vacancy in a stack of Hf₀.₅Zr₀.₅O₂/SiO₂ on Si(001), by its depth at interface 2, the first interface of SiO₂ with Hf₀.₅Zr₀.₅O₂"], "model": "The clean cell has 289 atoms and is 10.9 × 10.9 Å in the plane. It repeats 16 Å of Si, 6 Å of amorphous SiO₂, 10 Å of amorphous Hf₀.₅Zr₀.₅O₂ and 6 Å of amorphous SiO₂, with no vacuum. The cell is a periodic stack of 16 Å of Si(001), at its own r²SCAN lattice in the plane, and 10 Å of amorphous Hf₀.₅Zr₀.₅O₂, of about 7.5 g/cm³, with 6 Å of amorphous SiO₂ between them on each side. The channel's two faces have 24 Si–O and 4 Si–H bonds, and 2 Si–Si between their own atoms. The film has just enough oxygen to close every shell. The learned potentials NEP89 and PET-MAD melted the film and cooled it over about 160 ps, with restraints that kept the faces' chosen bonds, the layers and a small dipole, and kept it from crystallising. It was chosen from several such quenches for a clean gap and a weak field in the channel, in r²SCAN, as HfO₂/SiO₂ on Si(001), whose elements were then changed. r²SCAN made and undid 12 defects in it, to let it settle, and relaxed its atoms and its period. A real interface has many local structures, and this is only one model.", "method": "Plane-wave PAW DFT in our DFT code, with waves that fade out about a cutoff of 510 eV and end at 561, the one k-point (¼, ¼, ¼) and 0.01 eV of Gaussian smearing. The meta-GGA r²SCAN and the screened hybrid HSE06 each relaxed all the atoms, at a fixed lattice. The learned potential PET-MAD, which knows no charge, relaxed 48 starts near this site and proposed 14 forms. Rough neutral single points, and then the relaxed states' orbitals, suggested which charges could be stable with the Fermi level between about -1.6 and 2.7 eV on HSE06's scale below. No charge past ±4 was tried, nor past ±2 in a cell that differs from the clean one only by an O atom or an added H. r²SCAN relaxed the likeliest forms, and some that were built by rule, with the charge +2, +1 or 0. In each charge that it held, it also relaxed any new form among the lowest two that another learned potential found from those forms and 32 or more distortions. That search had two rounds, whose starts and forms are counted together, repeats included. The second had more and other distortions, and handed up to twice as many forms to r²SCAN. HSE06 relaxed the lowest of them and further starts, with the charge +2, +1 or 0. Each charge's lowest state was then solved again, in every functional, with a free spin and a search for lower electronic states. A charge counts only if it stays at the defect. Its periodic images are removed by this study's own solution of Komsa and Pasquarello's model, with a Gaussian charge and a fitted dipole between layers of calculated permittivity, lined up at the far atoms. As a check, HSE06 relaxed each state again in a cell of twice the area, without that search. A layer's band edges are calculated apart, in the same functional on a k-mesh, and lined up by the potential at its inner atoms. They are the bulk material's, and lack a thin layer's confinement, though a monolayer's are those of the lone sheet. A crystal's have r²SCAN's shift from spin–orbit coupling, which nothing else has, and a glass's lie in the tails of its bands. No energy has vibrations or temperature.", "known_errors": "Against 10 measured levels of dangling bonds at Si and SiC under SiO₂, HSE06 was 0.58 eV off on average (28% of the gap). That failed our check, as it did no better between like cases than predicting no change. On Si its +1/0 levels were on average 0.31 eV too low (28%), and its 0/−1 levels 0.13 eV too high (12%). On SiC those of a C adatom over a second-layer C, which may not be the measured centre, were 2.01 eV too high (62%). Against 46 measured levels of main-group defects in bulk crystals, placed in the middle of such stacks' channels, HSE06 gave a value for 43, and was 0.13 eV off on average (7% of the gap). That missed our marks, but beat predicting no change between like cases. Against 24 measured levels of transition metals placed likewise, HSE06 was 0.18 eV off on average (13% of the gap). That passed our check. Against 9 measured levels in insulators, which are less surely assigned, HSE06 gave a value for 7, and was 0.54 eV off on average (8% of the insulator's calculated gap), mostly too low. That missed our marks, but beat predicting no change between like cases. Against 36 measured valence offsets at insulators, HSE06 was 0.73 eV off on average (36% of their size), mostly too low. That missed our marks, but beat predicting no change between like cases. HSE06's isotropic hyperfine couplings were a median of 22% from 9 measured ones. That missed our marks, but beat predicting no change between like cases. This stack's HSE06 barrier for holes from Si into amorphous SiO₂, as a mean over its interfaces, is 0.60 eV (13%) under the median of 4 laboratories' measurements. This stack's HSE06 barrier for electrons from the valence edge of Si into amorphous SiO₂, as a mean over its interfaces, is 0.63 eV (15%) under the median of 2 laboratories' measurements. A 4×4 k-mesh moved r²SCAN's formation energies of seven defects by up to 0.03 eV (about 1%) in a stack on Si that is 12 Å wide, and a Si vacancy's by 0.18 eV (about 5%) in one of 11 Å. The search for forms had one round unless the method says two, and it can miss a lower one, above all in a glass. After one round, a harder search put some charge over 0.1 eV lower in r²SCAN in 18 of 70 random defects, by 0.55 eV on average (19% of those formation energies) and up to 1.3. After two, a third round did so in 8 of 50 others, by 0.47 eV on average (23% of those formation energies) and up to 1.0. A state with fewer than two unpaired electrons had our DFT code's light search for lower electronic states, and its standard one lowered none of 180 such states. In 139 defects, VASP's r²SCAN levels on the same structures differed by 0.02 eV on average (0.8% of the first layer's HSE06 gap).", "notes": ["In HSE06 these atoms have left their sites in the clean stack, by up to 2.0 Å: in charge +2 and +1, Si189 and O195. The energies and levels of such a charge include that rearrangement.", "In charge +2 the atoms ended in different forms in HSE06 and r²SCAN, so part of their difference is one of structure.", "In HSE06's charge +2 and +1 the stack has rebonded well beyond the defect, and an atom over 5 Å away has moved by over 1 Å. Its energy and levels include that rearrangement.", "A cell of twice the area moves HSE06's energy of charge +1 by +0.17 eV, so the values aren't converged to better than that.", "The defect may have further levels in its own layer's wider gap, since a charge whose orbital lies in the bands of Si can't be kept on it here.", "At a level outside the gap of Si, one of the two charges would in time give its carrier to those bands. It stays at the defect here, since this thin cell's gap is wider or its own atoms hold it."], "conventions": "Edges, levels and orbitals count from each functional's own valence edge of Si, where that layer comes nearest to the defect. A formation energy has the Fermi level there, and exchanges atoms with O₂ molecules. Atoms keep their numbers in the clean stack. The near atoms' places count from the defect's centre, with z across the layers. Each is at its periodic image nearest that, so a bond may cross the cell's edge. An IAO charge is an atom's charge in our DFT code's intrinsic atomic orbitals. A distortion includes any shift of whole layers against each other, which so small a cell can exaggerate.", "the_site_in_the_clean_stack_in_HSE06": {"atoms": [{"atom": "O156", "bonds_angstrom": ["Si 1.595", "Si 1.628"], "bond_angles_degrees": [138.1], "iao_charge": -0.93}], "distances_between_its_neighbours_angstrom": [3.01]}, "band_edges_eV": {"HSE06": {"Si": {"valence": 0.0, "conduction": 1.13}, "amorphous SiO₂": {"valence": -3.64, "conduction": 3.83}, "amorphous Hf₀.₅Zr₀.₅O₂": {"valence": -3.1, "conduction": 2.2}}, "HISS": {"Si": {"valence": 0.0, "conduction": 1.41}, "amorphous SiO₂": {"valence": -4.14, "conduction": 4.4}, "amorphous Hf₀.₅Zr₀.₅O₂": {"valence": -3.53, "conduction": 2.57}}, "TASK": {"Si": {"valence": 0.0, "conduction": 1.0}, "amorphous SiO₂": {"valence": -3.4, "conduction": 5.1}, "amorphous Hf₀.₅Zr₀.₅O₂": {"valence": -2.84, "conduction": 2.16}}, "r²SCAN": {"Si": {"valence": 0.0, "conduction": 0.76}, "amorphous SiO₂": {"valence": -3.04, "conduction": 3.32}, "amorphous Hf₀.₅Zr₀.₅O₂": {"valence": -2.63, "conduction": 1.59}}, "G₀W₀ from HSE06, in the bulk crystal, on HSE06's scale, with no like correction to the defect's levels": {"known_error": "G₀W₀'s edges aren't shown to be better than the hybrids'. It has no vertex terms or vibrations, its gap of Si is 1.41 eV, or 26% over the 1.12 measured at room temperature, and a start from r²SCAN made seven crystals' gaps 6 to 15% narrower.", "Si": {"valence": -0.55, "conduction": 0.86}}}, "lowest held charges as the Fermi level rises through the gap of Si": {"HSE06": ["0"], "HISS": ["+2", "0"], "TASK": ["0"], "r²SCAN": ["0"]}, "charge_transition_levels": [{"charges": "+2/+1", "eV": {"HSE06": 0.3, "HISS": 0.5, "TASK": -0.03}, "against Si": {"in the gap": ["HSE06", "HISS"], "under the valence edge": ["TASK"]}, "in_HSE06": {"both_charges_can_be_the_lowest": false, "mass_weighted_distortion_angstrom_root_u": 3.8, "from the edges of Si, eV": {"over_valence": 0.3, "under_conduction": 0.83}, "from the edges of amorphous SiO₂, eV": {"over_valence": 3.94, "under_conduction": 3.53}, "from the edges of amorphous Hf₀.₅Zr₀.₅O₂, eV": {"over_valence": 3.4, "under_conduction": 1.9}, "eV in a cell of twice the area": 0.48}}, {"charges": "+2/0", "eV": {"HSE06": -0.09, "HISS": 0.08, "TASK": -0.29, "r²SCAN": -0.49}, "against Si": {"under the valence edge": ["HSE06", "TASK", "r²SCAN"], "in the gap": ["HISS"]}, "in_HSE06": {"both_charges_can_be_the_lowest": true, "mass_weighted_distortion_angstrom_root_u": 25.5, "note": "The two charges differ in their bonds, so the distortion and any relaxation energy include that rebonding, which may have a barrier.", "from the edges of Si, eV": {"over_valence": -0.09, "under_conduction": 1.21}, "from the edges of amorphous SiO₂, eV": {"over_valence": 3.55, "under_conduction": 3.92}, "from the edges of amorphous Hf₀.₅Zr₀.₅O₂, eV": {"over_valence": 3.02, "under_conduction": 2.29}, "eV in a cell of twice the area": -0.08}}, {"charges": "+1/0", "eV": {"HSE06": -0.48, "HISS": -0.35, "TASK": -0.54}, "against Si": {"under the valence edge": ["HSE06", "HISS", "TASK"]}, "in_HSE06": {"both_charges_can_be_the_lowest": false, "mass_weighted_distortion_angstrom_root_u": 25.9, "note": "The two charges differ in their bonds, so the distortion and any relaxation energy include that rebonding, which may have a barrier.", "from the edges of Si, eV": {"over_valence": -0.48, "under_conduction": 1.6}, "from the edges of amorphous SiO₂, eV": {"over_valence": 3.16, "under_conduction": 4.31}, "from the edges of amorphous Hf₀.₅Zr₀.₅O₂, eV": {"over_valence": 2.63, "under_conduction": 2.68}, "eV in a cell of twice the area": -0.63}}], "U = E(q+1) + E(q−1) − 2E(q), in eV, by q": {"+1": {"HSE06": -0.78, "HISS": -0.85, "TASK": -0.51}}, "charge_states": [{"charge": "+2", "formation_energy_eV": {"HSE06": 5.32, "HISS": 5.37, "r²SCAN": 6.25}, "in_HSE06": {"net_spin_moment_mu_B": 0, "atoms": [{"atom": "Si189", "bonds_angstrom": {"O262": 1.586, "O195": 1.624, "O121": 1.625, "O163": 1.668}, "bond_angles_degrees": [92.4, 103.6, 105.6, 114.0, 115.8, 123.5], "iao_charge": 1.75, "iao_charge_in_the_clean_stack": 1.79}, {"atom": "Si254", "bonds_angstrom": {"O120": 1.538, "O214": 1.544, "O241": 1.546}, "bond_angles_degrees": [118.3, 120.0, 121.7], "iao_charge": 1.9, "iao_charge_in_the_clean_stack": 1.83}, {"atom": "O137", "bonds_angstrom": {"Hf204": 2.144, "Zr283": 2.34, "Hf126": 2.359, "Zr174": 2.411}, "bond_angles_degrees": [91.3, 94.0, 94.8, 101.9, 124.7, 156.0], "iao_charge": -0.88, "iao_charge_in_the_clean_stack": -0.81}, {"atom": "Zr148", "bonds_angstrom": {"O165": 1.978, "O188": 2.055, "O279": 2.084, "O172": 2.138, "O146": 2.165, "O159": 2.199}, "iao_charge": 1.6, "iao_charge_in_the_clean_stack": 1.63}, {"atom": "Zr144", "bonds_angstrom": {"O263": 1.971, "O229": 2.023, "O158": 2.059, "O196": 2.089, "O130": 2.1, "O142": 2.379}, "iao_charge": 1.59, "iao_charge_in_the_clean_stack": 1.62}, {"atom": "O195", "bonds_angstrom": {"Si189": 1.624, "Hf182": 2.077, "Hf253": 2.455}, "bond_angles_degrees": [90.0, 124.0, 129.5], "iao_charge": -0.87, "iao_charge_in_the_clean_stack": -0.81}, {"atom": "O173", "bonds_angstrom": {"Si135": 1.614, "Hf140": 1.95}, "bond_angles_degrees": [132.1], "iao_charge": -0.84, "iao_charge_in_the_clean_stack": -0.85}, {"atom": "Zr208", "bonds_angstrom": {"O128": 2.098, "O286": 2.114, "O273": 2.115, "O125": 2.139, "O256": 2.206, "O277": 2.206, "O200": 2.338}, "iao_charge": 1.63, "iao_charge_in_the_clean_stack": 1.59}], "distances_across_the_defect_angstrom": {"Si189–Si254": 4.66}, "new_bonds_angstrom": {"O137–Zr174": 2.41, "O137–Zr283": 2.34, "O142–Zr144": 2.38, "O163–Si189": 1.67, "Si189–O195": 1.62}, "broken_bonds_angstrom": {"O137–Zr148": 3.06, "Zr144–O195": 4.49, "O173–Zr208": 3.59, "Zr174–O263": 3.6, "Hf176–O200": 3.03, "Si189–O259": 3.09, "Hf239–O273": 3.41, "O279–Zr283": 3.11}, "largest_move_of_a_host_atom_angstrom": {"within 5 Å": 2.0, "beyond": 1.17}, "included_correction_for_periodic_images_eV": -0.17, "near_atoms_angstrom": {"Si254": [1.87, -0.73, -0.69], "O120": [1.84, 0.63, -1.39], "O121": [-0.39, -0.86, 2.43], "O241": [2.41, -0.8, 0.76], "O214": [1.35, -2.02, -1.37], "O262": [-2.52, -1.19, 0.6], "Si189": [-1.85, -1.43, 2.02], "O221": [-0.84, 3.05, 0.46], "O272": [0.46, 2.76, -1.76], "O237": [-2.25, 2.09, -1.47], "Si217": [-1.02, 3.11, -1.14], "Si119": [1.95, 2.17, -1.99], "O132": [2.21, 1.95, 2.17], "O163": [-1.31, -3.01, 2.0], "O259": [-2.03, 1.47, 3.08], "Si275": [0.68, -2.95, -2.58], "Si138": [-4.07, -0.82, 0.17], "Hf253": [-0.96, 0.29, 4.24], "O195": [-2.78, -1.07, 3.3], "O256": [2.15, -1.97, 3.5], "O173": [3.36, -3.88, 1.23], "Si135": [2.46, -4.78, 2.23], "Hf182": [-4.78, -0.53, 3.37], "O286": [4.96, -2.19, 2.77], "O158": [-2.7, 3.91, 4.13], "Hf140": [5.25, -3.42, 1.23], "Zr208": [3.95, -2.68, 4.56], "O263": [-4.62, 0.98, 4.7], "O273": [3.27, -1.09, 5.77], "O200": [3.05, -4.71, 3.81], "Zr144": [-4.05, 2.79, 5.21], "O125": [-5.2, -1.63, 5.22], "O130": [-5.11, 4.02, 3.87], "O128": [3.06, -3.51, 6.27], "Zr283": [2.48, -1.88, 7.42], "O196": [4.9, 2.85, 5.99], "O277": [5.41, -4.34, 4.54], "O229": [-3.58, 2.34, 7.12], "O279": [4.8, 0.19, 7.33], "Zr174": [-4.74, -1.6, 7.21], "O142": [-4.54, 4.82, 6.36], "O172": [-4.04, -0.29, 8.62], "O137": [4.37, -2.06, 8.78], "O165": [4.4, 2.59, 8.68], "O188": [3.36, 0.18, 9.98], "Zr148": [5.16, 0.86, 9.27], "O146": [-4.08, 2.23, 9.58], "Hf126": [3.08, -1.74, 10.72], "Hf204": [5.21, -3.91, 9.46], "O159": [5.32, 1.3, 11.42]}}, "change of HSE06's formation energy in a cell of twice the area, eV": -0.01, "higher_forms_without_the_electronic_search": {"r²SCAN": [{"eV_higher": 0.59, "net_spin_moment_mu_B": 0, "new_bonds_angstrom": {"O121–Hf239": 2.74, "O137–Zr174": 2.49, "O142–Zr144": 2.36, "Si189–O195": 1.67, "O244–Hf253": 2.27, "O261–Hf268": 2.28}, "broken_bonds_angstrom": {"Zr144–O195": 4.17, "Zr174–O263": 3.5, "Hf239–O286": 3.32}}]}}, {"charge": "+1", "formation_energy_eV": {"HSE06": 5.62, "HISS": 5.88}, "in_HSE06": {"net_spin_moment_mu_B": 1, "atoms": [{"atom": "Si189", "bonds_angstrom": {"O262": 1.581, "O121": 1.623, "O195": 1.628, "O163": 1.667}, "bond_angles_degrees": [92.2, 102.7, 106.1, 113.8, 115.6, 124.4], "iao_charge": 1.76, "iao_charge_in_the_clean_stack": 1.79}, {"atom": "Si254", "bonds_angstrom": {"O120": 1.619, "O214": 1.624, "O241": 1.626}, "bond_angles_degrees": [105.5, 109.3, 110.0], "iao_charge": 1.37, "iao_charge_in_the_clean_stack": 1.83}, {"atom": "O137", "bonds_angstrom": {"Hf204": 2.143, "Hf126": 2.326, "Zr283": 2.35, "Zr174": 2.44}, "bond_angles_degrees": [91.7, 94.4, 94.7, 100.8, 124.4, 156.6], "iao_charge": -0.88, "iao_charge_in_the_clean_stack": -0.81}, {"atom": "Zr148", "bonds_angstrom": {"O165": 1.977, "O188": 2.058, "O279": 2.073, "O172": 2.134, "O146": 2.166, "O159": 2.219}, "iao_charge": 1.6, "iao_charge_in_the_clean_stack": 1.63}, {"atom": "Zr144", "bonds_angstrom": {"O263": 1.969, "O229": 2.032, "O158": 2.055, "O130": 2.092, "O196": 2.094, "O142": 2.404}, "iao_charge": 1.59, "iao_charge_in_the_clean_stack": 1.62}, {"atom": "O195", "bonds_angstrom": {"Si189": 1.628, "Hf182": 2.081, "Hf253": 2.451}, "bond_angles_degrees": [89.9, 123.9, 129.3], "iao_charge": -0.87, "iao_charge_in_the_clean_stack": -0.81}, {"atom": "O173", "bonds_angstrom": {"Si135": 1.609, "Hf140": 1.948}, "bond_angles_degrees": [133.2], "iao_charge": -0.84, "iao_charge_in_the_clean_stack": -0.85}, {"atom": "Zr208", "bonds_angstrom": {"O286": 2.107, "O128": 2.11, "O273": 2.119, "O125": 2.146, "O256": 2.19, "O277": 2.217, "O200": 2.331}, "iao_charge": 1.63, "iao_charge_in_the_clean_stack": 1.59}], "distances_across_the_defect_angstrom": {"Si189–Si254": 5.11}, "new_bonds_angstrom": {"O137–Zr174": 2.44, "O137–Zr283": 2.35, "O142–Zr144": 2.4, "O163–Si189": 1.67, "Si189–O195": 1.63}, "broken_bonds_angstrom": {"O137–Zr148": 3.05, "Zr144–O195": 4.48, "O173–Zr208": 3.55, "Zr174–O263": 3.59, "Hf176–O200": 2.97, "Si189–O259": 3.13, "Hf239–O273": 3.47, "O279–Zr283": 3.1}, "largest_move_of_a_host_atom_angstrom": {"within 5 Å": 2.01, "beyond": 1.17}, "hirshfeld_spins": {"Si254": 0.66}, "hyperfine_couplings_MHz": [{"atom": "Si254", "isotope": "Si-29", "isotropic": -1049.3, "principal_values": [-1163.5, -992.5, -992.1]}, {"atom": "O241", "isotope": "O-17", "isotropic": -76.8, "principal_values": [-94.3, -68.5, -67.5]}, {"atom": "O214", "isotope": "O-17", "isotropic": -60.7, "principal_values": [-85.0, -49.2, -47.9]}, {"atom": "O120", "isotope": "O-17", "isotropic": -53.5, "principal_values": [-77.4, -42.1, -41.0]}], "localised_orbitals": [{"eV": -0.68, "spin": "up", "filling": 1.0, "share_on_the_near_atoms": 0.5, "largest_shares": {"Si254": 0.33, "O214": 0.05, "O120": 0.05}}], "included_correction_for_periodic_images_eV": -0.17, "near_atoms_angstrom": {"O120": [1.75, 0.65, -1.23], "Si254": [2.34, -0.8, -0.84], "O121": [-0.41, -0.87, 2.43], "O214": [1.27, -1.95, -1.27], "O241": [2.51, -0.78, 0.77], "O262": [-2.53, -1.2, 0.58], "Si189": [-1.86, -1.44, 1.99], "O221": [-0.86, 3.07, 0.45], "O272": [0.46, 2.79, -1.79], "O237": [-2.26, 2.1, -1.48], "Si119": [1.93, 2.1, -1.91], "Si217": [-1.02, 3.11, -1.16], "O132": [2.19, 1.99, 2.22], "O163": [-1.32, -3.01, 1.99], "Si275": [0.7, -2.88, -2.47], "O259": [-2.07, 1.49, 3.08], "Si138": [-4.08, -0.83, 0.14], "Hf253": [-0.98, 0.29, 4.2], "O195": [-2.79, -1.07, 3.28], "O256": [2.14, -1.97, 3.5], "O173": [3.34, -3.88, 1.26], "Si135": [2.45, -4.78, 2.25], "Hf182": [-4.8, -0.52, 3.34], "O286": [4.97, -2.2, 2.77], "O158": [-2.7, 3.92, 4.12], "Hf140": [5.24, -3.42, 1.21], "Zr208": [3.94, -2.68, 4.54], "O263": [-4.64, 0.98, 4.69], "O273": [3.26, -1.08, 5.76], "O200": [3.03, -4.7, 3.83], "Zr144": [-4.05, 2.78, 5.19], "O125": [-5.21, -1.63, 5.21], "O130": [-5.11, 4.02, 3.87], "O128": [3.07, -3.51, 6.27], "Zr283": [2.48, -1.87, 7.4], "O196": [4.91, 2.85, 6.0], "O277": [5.4, -4.34, 4.54], "O229": [-3.57, 2.34, 7.11], "O279": [4.79, 0.19, 7.31], "Zr174": [-4.73, -1.6, 7.19], "O142": [-4.54, 4.83, 6.35], "O172": [-4.04, -0.28, 8.6], "O137": [4.37, -2.06, 8.79], "O165": [4.4, 2.59, 8.68], "O188": [3.36, 0.18, 9.98], "Zr148": [5.16, 0.86, 9.24], "O146": [-4.09, 2.23, 9.57], "Hf126": [3.08, -1.74, 10.7], "Hf204": [5.21, -3.92, 9.45], "O159": [5.32, 1.3, 11.41]}}, "change of HSE06's formation energy in a cell of twice the area, eV": 0.17}, {"charge": "0", "formation_energy_eV": {"HSE06": 5.14, "HISS": 5.53, "r²SCAN": 5.28}, "in_HSE06": {"net_spin_moment_mu_B": 0, "atoms": [{"atom": "Si189", "bonds_angstrom": {"O262": 1.623, "O121": 1.643, "O259": 1.683, "Si254": 2.385}, "bond_angles_degrees": [91.7, 101.5, 112.1, 112.4, 113.6, 122.2], "iao_charge": 1.29, "iao_charge_in_the_clean_stack": 1.79}, {"atom": "Si254", "bonds_angstrom": {"O120": 1.612, "O241": 1.62, "O214": 1.632, "Si189": 2.385}, "bond_angles_degrees": [101.2, 106.9, 109.1, 110.2, 111.7, 117.8], "iao_charge": 1.43, "iao_charge_in_the_clean_stack": 1.83}], "distances_across_the_defect_angstrom": {"Si189–Si254": 2.38}, "new_bonds_angstrom": {"Si189–Si254": 2.38}, "largest_move_of_a_host_atom_angstrom": {"within 5 Å": 0.51, "beyond": 0.19}, "localised_orbitals": [{"eV": -2.77, "spin": "both", "filling": 1.0, "share_on_the_near_atoms": 0.63, "largest_shares": {"Si189": 0.17, "Si254": 0.14, "O241": 0.08, "O214": 0.05}}], "included_correction_for_periodic_images_eV": 0.0, "near_atoms_angstrom": {"Si254": [1.22, -0.47, -0.18], "Si189": [-0.81, -0.26, 1.05], "O120": [1.67, 0.77, -1.1], "O262": [-2.09, -0.94, 0.32], "O214": [1.15, -1.79, -1.15], "O259": [-1.22, 1.15, 1.88], "O241": [2.29, -0.66, 1.02], "O121": [-0.43, -1.03, 2.45], "Si119": [1.89, 2.15, -1.88], "O272": [0.43, 2.88, -1.9], "O237": [-2.27, 2.25, -1.42], "Si275": [0.6, -2.72, -2.35], "O221": [-0.77, 3.56, 0.27], "Si217": [-1.03, 3.32, -1.3], "O163": [-1.01, -3.23, 1.64], "O132": [2.35, 1.89, 2.31], "Si138": [-3.72, -0.75, 0.33]}}, "change of HSE06's formation energy in a cell of twice the area, eV": 0.01, "higher_forms_without_the_electronic_search": {"r²SCAN": [{"eV_higher": 0.24, "net_spin_moment_mu_B": 0, "new_bonds_angstrom": {"O163–Si189": 1.71, "Si189–Si254": 2.41}, "broken_bonds_angstrom": {"Si189–O259": 3.23}}]}}], "to_add_to_HSE06's_formation_energies_eV": {"with O from amorphous SiO₂ that is in equilibrium with the element Si": -4.29}, "charges_tried_and_not_held": {"r²SCAN": {"+1": "the charge or a change of bonds went elsewhere in the stack"}}, "agreement_of_the_functionals": {"formation_energies_of_one_sign": "3 of 3"}, "run_times": ["r²SCAN relaxation in our DFT code, 11 runs (288 to 289 atoms): 153 to 3,131 s each on 16 vCPUs (AMD EPYC, Intel Xeon).", "search of the defect's forms with the learned potential PET-MAD, 2 runs (288 atoms): 323 to 380 s each on 16 vCPUs (AMD EPYC).", "r²SCAN single point with a search for lower states in our DFT code, 3 runs (288 to 289 atoms): 189 to 343 s each on 32 vCPUs (AMD EPYC, AMD EPYC 9755).", "r²SCAN rough single points on the proposed forms in our DFT code, 2 runs (288 atoms): 173 to 258 s each on 16 vCPUs (AMD EPYC).", "relaxations with a learned potential, and not DFT, 4 runs (288 atoms): 7 to 11 s each on one shared H100.", "HSE06 relaxation in our DFT code, 3 runs (288 to 289 atoms): 484 to 788 s each on 32 vCPUs (AMD EPYC, Intel Xeon).", "HSE06 single point with a search for lower states in our DFT code (289 atoms): 1,316 s on 32 vCPUs (AMD EPYC).", "HSE06 relaxation in our DFT code, 4 runs (288 to 577 atoms): 58 to 176 s each on one H100.", "HSE06 single point with a search for lower states in our DFT code, 3 runs (288 atoms): 64 to 67 s each on one H100.", "HISS single point with a search for lower states in our DFT code, 3 runs (288 atoms): 89 to 114 s each on one H100.", "HISS single point with a search for lower states in our DFT code (289 atoms): 1,552 s on 32 vCPUs (AMD EPYC).", "TASK single point with a search for lower states in our DFT code, 3 runs (288 atoms): 20 s each on one H100.", "TASK single point with a search for lower states in our DFT code (289 atoms): 173 s on 32 vCPUs (AMD EPYC).", "r²SCAN relaxation in our DFT code (289 atoms): 18 s on one H100.", "HSE06 relaxation in our DFT code (578 atoms): 70 s on one H200."]}